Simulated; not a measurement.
{"subject": "Segregation of H to the coincidence interface of Al(111) with Al2-terminated α-Al2O3(0001)", "series": ["Guests at the coincidence interface of Al(111) with Al2-terminated α-Al2O3(0001), in which the guest changes", "H at the interfaces of Al (fcc), in which the other material or the faces that meet changes"], "method": "Plane-wave PAW r²SCAN, at a cutoff of 540 eV, with no spin–orbit coupling, zero-point energy or entropy. The periodic cell has 160 sites and one guest for every 0.83 nm² of the interface, 9.8 Å from its images. Its size is fixed, and its second interface, whose atoms are held, is 13.8 Å away across the Al. The learned potential PET-MAD proposed forms at the interface from 45 starts. r²SCAN relaxed 7 of those forms, mostly the likeliest to be lowest. The perfect crystal, in a cell of 256 sites, was searched likewise. The starts had the guest both on sites and in holes, and an atom that it replaces goes to the perfect crystal. A guest beside a vacancy wasn't tried, and a large one may lie lower there. Nor was it tried on the sites of the Al2O3 or inside that, where it may lie lower. Relaxations ran to 0.015 eV/Å, looser than the program's default, on 6 k-points with a Gaussian smearing of 0.25 eV. Each energy is a single point on 31 k-points, at a smearing of 0.15 eV, with a search for lower electronic states, extrapolated to no smearing. In those the program solves a few k-points and interpolates to the rest, which isn't its default, and the search's trials take a coarser mesh. The other cells' meshes are about as dense. The other methods are such single points on r²SCAN's lowest structures, scaled to their own volume of Al: PBEsol (510 eV, lengths × 1.0048) and RPBE (510 eV, lengths × 1.0177). Neighbours are an element's atoms up to 1.25 times as far as its nearest. A Bader charge is left out where the program warned that the basins are ill-defined. A segregation energy is a form's energy less that of the guest's lowest form in the perfect crystal, so a negative one means that the interface binds it. Whether the guest would dissolve or precipitate isn't tested.", "known_errors": "In our tests on 6 cases at interfaces, twice the area moved the lowest segregation energy by 0.04 eV on average (8% of the mean size, and at most 0.11 eV), and the change in the work of separation by 0.07 eV on average (8% of the mean size, and at most 0.18 eV). Harder searches on other potentials found a form over 0.05 eV lower, in the bulk or at the interface, in none of 20 random cases, and on the faces in 4 of 20. None of those tests had a compound wire or SiO2. ", "lab_check": "Too few measurements could be compared to pass or fail our segregation energies at interfaces. Against the only one, a loosely measured enthalpy at Al's interface with Al₂O₃, r²SCAN bound the guest too weakly, by 57% of the measured size.", "clean_interface": {"method": "r²SCAN", "surface_cells_of_wire_and_partner": [3, 1], "angle_between_their_shortest_lattice_vectors_deg": 30.0, "wire_strain_percent": 0, "partner_principal_strains_percent": [2.8, 2.8], "wire_thickness_A": 13.8, "partner_thickness_A": 11.2, "wire_atoms_in_a_full_layer": 12, "wire_atoms_added_at_the_interface": 0, "wires_outer_layers": [{"atoms": 12, "spacing_from_the_partners_first_layer_A": 2.05}], "pairs_across_the_interface": {"Al-Al": {"shortest_A": 2.65, "within_2.9_A": {"pairs_per_nm2": 28.9, "mean_A": 2.76}}, "Al-O": {"shortest_A": 3.69}}, "work_of_parting_one_layer_within_the_wire_J_m2": 1.67, "found_by": "learned potentials' searches over translations and the number of the wire's atoms, with the lowest forms relaxed in r²SCAN. The orientation and termination were chosen, and the interface was kept sharp."}, "in_the_perfect_crystal": [{"form": "interstitial", "r²SCAN": {"nearest_site_of_the_clean_cell_A": 1.73, "guest_to_neighbours_A": {"Al": [1.85, 1.85, 1.85, 1.85]}, "guest_Voronoi_volume_A3": 9.9, "largest_move_of_the_host_A": 0.12}}, {"form": "interstitial", "r²SCAN": {"nearest_site_of_the_clean_cell_A": 2.0, "guest_to_neighbours_A": {"Al": [2.04, 2.04, 2.04, 2.04, 2.04, 2.04]}, "guest_Voronoi_volume_A3": 8.4, "largest_move_of_the_host_A": 0.04, "guest_Bader_charge_e": -1.46, "above_the_lowest_eV": 0.09}}], "at_the_interface": [{"form": "interstitial, 0.6 Å from the plane, towards the Al2O3", "such_places_per_nm2": 14.47, "r²SCAN": {"nearest_site_of_the_clean_cell_A": 1.58, "guest_to_neighbours_A": {"Al": [1.75, 1.79, 1.81], "O": [2.37, 2.43, 2.46]}, "guest_Voronoi_volume_A3": 11.0, "largest_move_of_the_host_A": 0.18, "segregation_energy_eV": -0.73}}, {"form": "in place of Al, 0.4 Å from the plane, towards the Al2O3 (the roomiest site)", "such_places_per_nm2": 14.47, "r²SCAN": {"site_without_the_guest": {"neighbours": "11 Al at a mean 2.81 Å", "Voronoi_volume_A3": 16.8}, "guest_off_that_site_A": 1.44, "guest_to_neighbours_A": {"Al": [1.7, 1.74]}, "guest_Voronoi_volume_A3": 15.0, "largest_move_of_the_host_A": 0.13, "segregation_energy_eV": -0.61}}, {"form": "interstitial, 0.2 Å from the plane", "such_places_per_nm2": 4.82, "r²SCAN": {"nearest_site_of_the_clean_cell_A": 1.78, "guest_to_neighbours_A": {"Al": [1.84, 1.85, 1.85]}, "guest_Voronoi_volume_A3": 12.1, "largest_move_of_the_host_A": 0.06, "segregation_energy_eV": -0.35}}, {"form": "interstitial, 3.8 Å from the plane", "such_places_per_nm2": 4.82, "r²SCAN": {"nearest_site_of_the_clean_cell_A": 1.71, "guest_to_neighbours_A": {"Al": [1.84, 1.84, 1.84, 1.9]}, "guest_Voronoi_volume_A3": 9.9, "largest_move_of_the_host_A": 0.14, "guest_Bader_charge_e": -1.18, "segregation_energy_eV": -0.1}}, {"form": "interstitial, 3.9 Å from the plane", "such_places_per_nm2": 4.82, "r²SCAN": {"nearest_site_of_the_clean_cell_A": 1.71, "guest_to_neighbours_A": {"Al": [1.84, 1.84, 1.85, 1.86]}, "guest_Voronoi_volume_A3": 9.9, "largest_move_of_the_host_A": 0.13, "segregation_energy_eV": -0.04}}, {"form": "interstitial, 1.6 Å from the plane", "such_places_per_nm2": 14.47, "r²SCAN": {"nearest_site_of_the_clean_cell_A": 1.65, "guest_to_neighbours_A": {"Al": [1.83, 1.85, 1.88, 1.89]}, "guest_Voronoi_volume_A3": 9.9, "largest_move_of_the_host_A": 0.2, "segregation_energy_eV": -0.04}}, {"form": "off its site, 3.8 Å from the plane, with one Al site (the tightest) left empty 1.6 Å away", "such_places_per_nm2": 14.47, "r²SCAN": {"site_without_the_guest": {"neighbours": "12 Al at a mean 2.82 Å", "Voronoi_volume_A3": 15.9}, "guest_off_that_site_A": 1.57, "guest_to_neighbours_A": {"Al": [1.84, 1.84, 1.85]}, "guest_Voronoi_volume_A3": 13.8, "largest_move_of_the_host_A": 0.09, "segregation_energy_eV": 0.38}}], "lowest_form": {"segregation_energy_eV": {"r²SCAN": -0.73, "PBEsol": -0.56, "RPBE": -0.58}, "agreement": "The methods agree on the sign. In r²SCAN, PBEsol and RPBE the interface binds the guest. They span 0.17 eV, or 23% of the largest."}, "cohesion": {"method": "The cell is parted between its two materials by 13 Å of vacuum, with a dipole correction, and relaxed. The change in the work of separation is the guest's energy on the faces less that in its lowest form at the interface (Rice and Wang's measure), so a positive one strengthens it and a negative one embrittles it. This is ideal brittle parting, with no plasticity, and it matters only as far as the guest gathers there. r²SCAN relaxed 5 of the potential's forms on the faces. The two materials stay joined at the cell's second interface.", "lab_check": "This sort missed its lab check, of the sign of a guest's effect on adhesion. With the guest in the lowest form that counted on either face, r²SCAN (in some cases r²SCAN+rVV10) had the right sign in 12 of 13 cases where it lowers a measured adhesion, and in 6 of 11 where it raises one (3 of 11 before we found values on oxides' faces unsound, and stopped counting them). With the guest kept on the wire's face those were 9 of 13 and 9 of 11. Most of the measurements are loose, and a bare face can be far more reactive than a real one.", "doubts": ["Some of these results are doubtful; see the notes after them."], "with_the_guest_on_the_face_of_the_wire": {"form": "added, 0.9 Å beyond the outermost plane of the face of Al", "r²SCAN": {"guest_to_neighbours_A": {"Al": [1.9, 1.91, 1.93]}, "largest_move_of_the_host_A": 0.09, "change_in_work_function_eV": -0.04, "segregation_energy_eV": -0.57}, "change_in_work_of_separation_eV_per_guest": {"r²SCAN": 0.16, "PBEsol": 0.09, "RPBE": 0.08}, "at_this_coverage": {"r²SCAN": {"J_m2": 0.03, "percent_of_the_clean_work": 1.5}}, "agreement": "The methods agree on the sign. In r²SCAN, PBEsol and RPBE it raises the work of this parting, which isn't the easiest. They span 0.08 eV, or 50% of the largest."}, "with_the_guest_on_the_face_of_the_other_material": {"form": "added, in the outermost plane of the face of Al2O3", "r²SCAN": {"guest_to_neighbours_A": {"Al": [1.58]}, "largest_move_of_the_host_A": 0.47, "guest_Bader_charge_e": -0.77, "change_in_work_function_eV": 0.05, "segregation_energy_eV": -1.88}, "change_in_work_of_separation_eV_per_guest": {"r²SCAN": -1.15, "PBEsol": -0.87, "RPBE": -1.04}, "at_this_coverage": {"r²SCAN": {"J_m2": -0.22, "percent_of_the_clean_work": -10.8}}, "agreement": "The methods agree on the sign. In r²SCAN, PBEsol and RPBE it lowers the work of separation of the interface. They span 0.28 eV, or 24% of the largest."}, "notes_on_the_results": {"doubts": ["Relaxed again without the guest, the host of the form on the Al2O3 ends in another form, 0.84 eV below the clean parted cell in r²SCAN. The guest's energies there count from that host. If it takes that form only once the guest has gone, they're too high by as much.", "In r²SCAN, on the faces, the final single point has forces of up to 0.37 eV/Å, so the form may lie somewhat lower.", "In r²SCAN, on the faces, the cell without the guest is magnetic, which may be an artefact.", "The clean Al parts more easily within itself, so this isn't where the joint would break, and its own atoms may also gain by staying on the other face.", "So its faces are metastable, and the value of a guest that disturbs them is unsure by up to about 2.2 eV."]}}, "structure": {"about": "The lowest form at the interface, relaxed in r²SCAN, in Å, from the guest outwards. The interface is normal to z.", "cell": [[8.475, 4.893, 0.0], [-8.475, 4.893, 0.0], [0.0, 0.0, 24.939]], "atoms": "H 0.00 0.00 0.00; Al 0.07 0.07 -1.75; Al 0.05 1.72 0.49; Al -1.39 -0.76 0.86; O -1.27 0.96 1.76; O 1.34 0.97 1.78; O 0.03 -1.70 1.79; Al 1.45 -0.74 2.53; Al -1.40 -2.32 -1.56; Al -2.72 0.09 -1.57; Al 1.50 -2.34 -1.57; Al 0.03 -3.19 0.48; Al 2.84 0.10 -1.59; Al -1.39 2.53 -1.57; Al 1.50 2.53 -1.56; Al 2.86 1.71 0.83; Al 0.04 1.71 3.10; O 0.03 3.21 1.77; O -2.91 -1.49 1.78; O 2.97 -1.49 1.76; O 0.16 0.01 3.91; Al -2.79 1.71 2.53; Al 0.05 -1.58 -3.93; Al -1.37 0.90 -3.94; Al -4.21 -0.73 0.48; Al 1.49 0.90 -3.94; Al 2.86 -3.19 0.82; Al 4.27 -0.74 0.47; Al 0.04 -3.19 3.09; O -1.26 -3.94 1.76; O 1.33 -3.94 1.76; O -4.20 0.76 1.76; O 4.27 0.76 1.76; O 1.45 -2.23 3.91; O 2.74 0.00 3.91; O -2.79 0.21 3.90; O -1.50 2.45 3.90; O -1.50 -2.45 3.91; Al -1.38 -0.74 4.69; Al -2.79 -3.20 2.54; O 1.44 2.66 3.91; Al -2.77 -1.55 -3.87; Al 2.89 -1.56 -3.87; Al -4.20 -2.42 -1.57; Al -4.18 2.47 -1.57; Al 0.05 3.33 -3.87; Al -4.20 -0.74 3.09; Al 4.27 -0.74 3.09; Al 1.45 -0.74 5.20; Al -1.35 -4.01 -3.86; Al 2.86 1.70 4.69; Al 1.47 -4.00 -3.87; Al -4.19 0.89 -3.88; Al 4.29 0.89 -3.88; Al -5.64 0.10 -1.56; Al 5.75 0.10 -1.55; O -5.50 -1.49 1.76; O 5.57 -1.49 1.76; Al -2.79 1.70 5.19; O -4.08 2.45 3.90; O -4.08 -2.44 3.91; O -0.08 -1.49 6.04; O -1.38 0.75 6.04; O 1.57 0.95 6.04; Al 2.86 -3.19 4.69; Al -1.36 -0.75 -6.21; Al 1.47 -0.75 -6.20; Al 0.06 1.71 -6.20; Al -2.79 -3.19 5.20; O -2.67 -1.49 6.04; O 2.86 -1.70 6.04; O 5.68 0.21 3.90; O -0.08 3.41 6.04; O -5.73 0.00 3.90; Al 0.06 -3.20 -6.19; Al -5.59 -1.55 -3.87; Al -2.78 1.71 -6.20; Al 0.04 1.70 6.81; Al 2.89 1.71 -6.21; Al 5.70 -1.55 -3.87; Al 7.09 -0.73 0.82; O 1.57 -3.94 6.04; O 4.16 0.96 6.04; O 2.86 3.20 6.04; O -4.32 0.96 6.04; Al -2.77 -3.19 -6.19; Al -4.18 -0.74 -6.18; Al -7.03 -0.74 2.53; Al -1.37 -0.74 7.35; Al 0.04 -3.19 6.81; Al 2.88 -3.19 -6.19; Al 4.30 -0.74 -6.18; Al -4.20 -0.74 6.81; Al 2.86 1.70 7.35; Al 4.28 -0.74 6.81; O 0.03 0.21 8.17; Al 0.04 0.07 -8.50; Al 2.86 -3.19 7.34; O 5.81 -1.49 6.04; Al 7.10 -0.74 4.69; Al -8.42 0.03 -1.56; O -1.24 -2.43 8.17; O -1.24 2.46 8.17; O 1.34 2.44 8.17; O 1.33 -2.46 8.17; O -2.90 -0.01 8.17; O 2.99 0.01 8.17; Al -7.03 -0.74 5.19; Al -1.36 -2.37 -8.50; Al -2.78 0.07 -8.50; Al 1.46 -2.38 -8.50; Al -1.36 2.53 -8.49; Al 2.88 0.08 -8.49; Al 1.46 2.52 -8.50; Al 1.45 -0.74 8.96; O -8.32 0.01 3.90; O 7.09 0.75 6.04; Al -7.01 -0.74 -6.19; O 0.03 -4.68 8.17; Al 7.12 -0.74 -6.19; O -4.21 -2.23 8.17; O 4.26 -2.23 8.17; Al -2.79 1.70 8.96; Al 0.04 1.70 9.48; Al -4.19 -2.37 -8.50; Al 0.04 -4.82 -8.50; Al 4.27 -2.37 -8.50; O -5.48 0.01 8.17; O 5.57 -0.01 8.17; Al -2.79 -3.19 8.96; Al 0.04 -3.19 9.48; Al -5.60 0.08 -8.49; Al 5.70 0.07 -8.49; Al 7.10 -0.74 7.34; Al -4.20 -0.74 9.48; Al 4.28 -0.74 9.48; Al 0.06 -1.53 -10.79; Al -1.40 0.89 -10.80; Al 1.47 0.86 -10.79; Al -2.76 -1.58 -10.80; Al 2.84 -1.56 -10.80; Al 0.06 3.36 -10.79; Al -7.02 -0.74 8.96; Al -1.40 -4.01 -10.80; Al -4.18 0.91 -10.79; Al 1.47 -4.03 -10.79; Al 4.30 0.91 -10.79; Al 1.45 -0.74 11.56; Al -1.37 -0.74 11.83; Al -2.79 1.70 11.56; Al 0.04 1.70 11.97; Al -5.63 -1.56 -10.80; Al 2.86 1.70 11.83; Al -2.79 -3.19 11.56; Al 5.71 -1.58 -10.79; Al 0.04 -3.19 11.97; Al 2.86 -3.19 11.83; Al -4.20 -0.74 11.97; Al 4.28 -0.74 11.97; Al -7.02 -0.74 11.56; Al 7.10 -0.74 11.83"}, "run_times": ["relaxations with the learned potential PET-MAD, which propose the guest's sites, 3 runs (160 to 256 atoms): 171 to 401 s each on 16 vCPUs (AMD EPYC, Intel Xeon).", "r²SCAN relaxation, 22 runs (160 to 257 atoms): 72 to 1,294 s each on 8 vCPUs (AMD EPYC).", "r²SCAN single point, with a search for lower electronic states, in the DFT code, 3 runs (256 to 257 atoms): 139 to 185 s each on 32 vCPUs (AMD EPYC).", "PBEsol stresses of the perfect crystal, for its lattice, in the DFT code (1 atoms): 4 s on 16 vCPUs (AMD EPYC).", "PBEsol single point, with a search for lower electronic states, in the DFT code, 2 runs (256 to 257 atoms): 94 to 109 s each on 32 vCPUs (AMD EPYC).", "RPBE stresses of the perfect crystal, for its lattice, in the DFT code (1 atoms): 4 s on 16 vCPUs (AMD EPYC).", "RPBE single point, with a search for lower electronic states, in the DFT code, 2 runs (256 to 257 atoms): 104 to 142 s each on 32 vCPUs (AMD EPYC).", "r²SCAN single point, with a search for lower electronic states, in the DFT code, 9 runs (160 to 161 atoms): 166 to 687 s each on 16 vCPUs (AMD EPYC).", "PBEsol single point, with a search for lower electronic states, in the DFT code, 2 runs (160 to 161 atoms): 101 to 108 s each on 16 vCPUs (AMD EPYC).", "RPBE single point, with a search for lower electronic states, in the DFT code, 2 runs (160 to 161 atoms): 105 to 108 s each on 16 vCPUs (AMD EPYC).", "r²SCAN single point, with a search for lower electronic states, in the DFT code, 3 runs (160 to 161 atoms): 32 to 81 s each on one H200.", "r²SCAN single point, with a search for lower electronic states, in the DFT code, 2 runs (161 atoms): 68 to 77 s each on one H100.", "PBEsol single point, with a search for lower electronic states, in the DFT code, 2 runs (160 to 161 atoms): 24 to 29 s each on one H100.", "RPBE single point, with a search for lower electronic states, in the DFT code, 2 runs (160 to 161 atoms): 21 to 71 s each on one H200.", "RPBE single point, with a search for lower electronic states, in the DFT code, 2 runs (160 to 161 atoms): 31 to 46 s each on one H100.", "PBEsol single point, with a search for lower electronic states, in the DFT code, 2 runs (160 to 161 atoms): 22 to 27 s each on one H200."]}